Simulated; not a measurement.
{"material": "amorphous SiO₂/largely crystalline HfO₂ with an oxide layer of 75% Al and 25% Sc", "family": "dipole layers between amorphous silica and largely crystalline hafnia", "design": {"dopant": "Sc", "codopant": "Al", "share": 75}, "added_cations_1e14_per_cm2": {"Al": 5.44, "Sc": 1.81}, "method": "Learned potentials made this structure. NEP89 quenched the two films, and PET-MAD relaxed them, and then, with every mass set to 25 u, melted the middle of the stack at 5000 K, held it at 3200 K for 4.5 ps, cooled it to 1400 K in 9 ps and then to 100 K, and relaxed it. r²SCAN at 500 eV (PAW, Γ point, dipole correction) then relaxed it for up to 12 steps, towards 0.12 eV/Å. Atoms tagged 0 stayed where the potentials put them, and those tagged 2 moved as one body. The undoped stacks' and crystalline oxides' values were calculated beforehand in the DFT code, with the same PAW files. A threshold shift is the vacuum step of a blank, which is the same stack with a layer of HfO₂, less this stack's.", "check_against_measurements": "This method missed its check: for six elements, differences between mean shifts were 0.32 V off, where 0.25 was allowed and predicting no change gives 0.44. That supports a large change's direction, and not its size. The other quantities are unchecked. Measured with Al alone, in other stacks: +40 mV for each 10¹⁴/cm² (Suarez-Segovia et al., IEEE Electron Device Letters), and +0.12 V for 0.56 nm of its oxide (Zheng et al., IEEE Transactions on Electron Devices, 2022). Measured with Sc alone, in other stacks: −0.05 V for a whole film of its oxide, with fixed charge taken out (Adachi et al., ECS Transactions 11(4), 157, 2007).", "limits": "There is no silicon channel, gate metal or fixed charge, and the layer was put at the interface by hand. The potentials have no explicit long-range electrostatics. PET-MAD's energies favour large dipoles more than r²SCAN's do, so it probably exaggerates differences between layers. The slab's free faces can set its gap. The melt's height is fixed by an assumed volume for each oxide, which the added thickness mostly repeats.", "note": "This is one small glass. Its step scatters from glass to glass by 0.6 to 1.2 V, depending on the layer, so only the mean of many is a prediction. A state's shares are as the DFT code divides it among the atoms, and another division would give other shares.", "zero_of_the_shifts": "The blank only adds HfO₂ to HfO₂, which should shift nothing, yet its vacuum step lies 0.26 ± 0.05 V from that of the stack with no layer, for an unknown cause. So the zero of these shifts is unsure by about that much, and those from the blank were mostly more negative than the measured ones.", "threshold_shift_of_all_cells_V": {"mean": 0.098, "standard_error": 0.076, "cells": 128, "mean_from_the_stack_with_no_layer": 0.363}, "r2SCAN": {"vacuum_step_hafnia_less_silica_eV": -1.801, "slab_gap_eV": 4.08, "highest_filled_state_shares": {"O": 0.94, "Si": 0.03, "Hf": 0.0, "Sc": 0.02, "Al": 0.0}, "lowest_empty_state_shares": {"O": 0.4, "Si": 0.0, "Hf": 0.59, "Sc": 0.0, "Al": 0.0}, "threshold_shift_V": 0.251, "largest_force_left_eV_per_angstrom": 0.085, "dopants": {"Al": {"effective_coordination_number": 4.32, "oxygen_bond_angstrom": 1.799, "share_of_its_oxygens_on_Si": 0.41, "share_of_its_oxygens_on_Hf": 0.68}, "Sc": {"effective_coordination_number": 4.88, "oxygen_bond_angstrom": 2.105, "share_of_its_oxygens_on_Si": 0.45, "share_of_its_oxygens_on_Hf": 0.64}}, "Si_O_Si_bridges": 37, "oxygens_on_one_Si": 21, "O_O_bonds": 0}, "structure_from_the_learned_potentials": {"cell_angstrom": [10.5, 10.5, 28.0], "elements": "O O Si O O O O O O O Si O O O Si Si O O Si Si O O Si Si O O Si O Si Si O Si Si Si Si Si O Si Si O Si O Si O O O O O Si O O O O O O Si O O O O O O O Si O O Si O O O O O Hf O O Hf O O O O O Hf Hf Hf O Hf O O O O Hf O O O Hf O O Hf Hf O O O O O O O Hf O O O Hf Hf Hf O O O O O O O O Hf O O O Hf Hf Hf O Hf O Hf O O Hf O O O O Hf Hf Hf O O Sc O Al O O Al O O Al Al Sc O Al Al O O O O O O", "tags": "01011101001011010000100101111100011100000000010100001111011111011111100021121221221111222221221111221121121221112112212122112112122221121122122111111111111111111111", "positions_angstrom": [[8.918, 8.432, 8.191], [3.125, 0.551, 11.889], [9.775, 1.052, 6.957], [7.574, 9.874, 9.887], [1.05, 8.99, 12.685], [5.531, 0.669, 10.866], [4.837, 8.443, 7.789], [9.358, 1.493, 15.484], [6.283, 1.078, 8.405], [0.777, 1.049, 6.37], [5.786, 2.365, 14.47], [5.702, 6.305, 5.36], [0.421, 0.458, 10.937], [4.799, 6.777, 9.84], [7.134, 6.383, 6.233], [10.27, 0.895, 14.287], [3.78, 4.45, 5.106], [2.109, 9.531, 5.245], [1.842, 8.138, 6.086], [5.511, 2.351, 7.759], [6.517, 0.899, 14.718], [2.535, 3.349, 7.059], [4.111, 5.93, 5.756], [8.643, 3.406, 10.242], [6.579, 3.515, 7.536], [6.94, 4.76, 17.297], [0.448, 1.48, 9.737], [0.895, 10.427, 15.072], [10.38, 9.786, 11.926], [8.468, 8.532, 9.757], [4.159, 5.885, 7.38], [8.142, 3.76, 7.258], [2.794, 3.078, 8.628], [9.127, 6.551, 14.615], [1.032, 4.386, 10.7], [6.417, 10.112, 15.677], [8.94, 2.442, 6.658], [2.239, 0.499, 5.943], [9.228, 8.556, 6.6], [8.087, 7.658, 5.831], [5.133, 6.892, 8.223], [8.111, 5.044, 6.233], [3.501, 2.99, 5.795], [4.367, 2.756, 8.828], [4.866, 2.257, 6.285], [10.385, 3.001, 10.339], [2.849, 6.98, 5.437], [8.295, 4.399, 11.4], [3.508, 9.333, 8.118], [3.264, 0.193, 7.224], [6.653, 6.576, 7.775], [2.259, 8.384, 7.655], [7.826, 7.178, 10.278], [9.568, 7.441, 15.892], [1.677, 4.155, 12.148], [4.188, 10.244, 11.021], [0.204, 7.961, 6.143], [2.152, 4.277, 9.52], [7.844, 1.996, 10.316], [3.046, 6.682, 11.981], [4.608, 8.811, 11.611], [9.49, 10.492, 13.135], [8.663, 4.085, 8.769], [6.823, 0.778, 9.909], [3.484, 9.864, 9.607], [5.801, 8.751, 14.956], [4.508, 7.19, 11.44], [1.898, 1.803, 9.148], [10.238, 6.14, 13.488], [9.102, 10.183, 6.348], [2.8, 1.732, 5.012], [9.939, 0.973, 8.577], [0.013, 7.934, 22.561], [6.965, 7.359, 17.435], [9.04, 2.722, 18.503], [7.013, 2.686, 22.563], [3.623, 1.777, 17.935], [1.766, 3.979, 22.935], [3.513, 1.211, 21.174], [2.851, 9.79, 17.125], [0.011, 9.185, 20.977], [3.513, 2.684, 22.561], [1.79, 5.838, 13.247], [0.052, 9.117, 18.902], [5.565, 6.676, 12.536], [5.275, 6.271, 17.558], [8.763, 1.54, 22.988], [3.513, 6.462, 21.176], [7.014, 6.461, 21.175], [8.761, 9.229, 22.935], [8.763, 5.348, 21.463], [1.766, 7.36, 14.892], [0.014, 6.463, 21.172], [1.762, 1.538, 22.986], [1.875, 1.049, 17.181], [5.428, 10.331, 19.274], [2.516, 2.179, 15.618], [0.119, 4.086, 18.867], [3.513, 7.935, 22.563], [5.263, 1.538, 22.987], [1.834, 10.264, 19.393], [1.563, 7.766, 18.462], [0.012, 1.212, 21.175], [3.508, 4.761, 17.211], [4.414, 2.189, 13.644], [5.264, 6.788, 22.987], [2.693, 1.164, 13.698], [7.012, 9.184, 20.979], [0.012, 3.936, 20.981], [3.234, 9.747, 14.447], [7.022, 8.903, 18.814], [8.752, 1.063, 17.361], [7.014, 7.934, 22.562], [1.882, 4.978, 19.431], [1.417, 2.668, 18.357], [5.259, 3.979, 22.936], [8.76, 3.981, 22.938], [0.166, 5.398, 17.341], [7.013, 1.212, 21.176], [5.319, 2.627, 19.339], [8.765, 6.788, 22.988], [5.263, 0.098, 21.463], [5.141, 10.394, 16.653], [0.047, 0.098, 17.556], [3.513, 3.935, 20.978], [3.486, 3.602, 18.934], [7.077, 3.531, 18.888], [1.762, 0.099, 21.46], [5.755, 6.007, 15.347], [5.263, 5.349, 21.463], [5.262, 9.229, 22.936], [8.762, 0.1, 21.462], [7.013, 3.934, 20.98], [5.182, 5.112, 19.263], [3.271, 8.779, 18.837], [1.761, 9.229, 22.934], [8.606, 10.352, 19.255], [8.719, 5.128, 19.276], [3.513, 9.183, 20.978], [0.013, 2.685, 22.563], [8.729, 6.265, 17.415], [1.762, 5.349, 21.463], [1.762, 6.788, 22.988], [0.806, 1.838, 13.475], [8.896, 6.248, 11.625], [7.607, 9.877, 16.772], [6.193, 7.169, 14.063], [3.791, 7.528, 16.796], [5.117, 7.828, 18.975], [4.03, 9.132, 15.908], [7.938, 7.125, 13.652], [0.141, 5.695, 10.724], [1.605, 8.981, 14.323], [6.794, 4.559, 15.449], [1.956, 6.325, 16.601], [8.985, 7.855, 18.744], [3.463, 3.695, 15.709], [5.271, 1.196, 18.147], [9.632, 8.727, 10.946], [8.466, 5.294, 15.454], [2.523, 4.93, 14.869], [6.866, 1.837, 17.622], [5.189, 3.225, 15.795], [6.924, 3.426, 14.105]]}, "structure_after_r2SCAN": {"cell_angstrom": [10.5, 10.5, 28.0], "elements": "O O Si O O O O O O O Si O O O Si Si O O Si Si O O Si Si O O Si O Si Si O Si Si Si Si Si O Si Si O Si O Si O O O O O Si O O O O O O Si O O O O O O O Si O O Si O O O O O Hf O O Hf O O O O O Hf Hf Hf O Hf O O O O Hf O O O Hf O O Hf Hf O O O O O O O Hf O O O Hf Hf Hf O O O O O O O O Hf O O O Hf Hf Hf O Hf O Hf O O Hf O O O O Hf Hf Hf O O Sc O Al O O Al O O Al Al Sc O Al Al O O O O O O", "tags": "01011101001011010000100101111100011100000000010100001111011111011111100021121221221111222221221111221121121221112112212122112112122221121122122111111111111111111111", "positions_angstrom": [[8.918, 8.432, 8.191], [3.207, 0.445, 11.832], [9.775, 1.052, 6.957], [7.697, 9.931, 9.904], [1.244, 8.837, 12.557], [5.6, 0.633, 10.854], [4.837, 8.443, 7.789], [9.725, 1.335, 15.416], [6.283, 1.078, 8.405], [0.777, 1.049, 6.37], [6.144, 2.118, 14.28], [5.702, 6.305, 5.36], [0.507, 0.373, 10.869], [4.858, 6.719, 9.819], [7.134, 6.383, 6.233], [10.59, 0.792, 14.174], [3.78, 4.45, 5.106], [2.109, 9.531, 5.245], [1.842, 8.138, 6.086], [5.511, 2.351, 7.759], [6.867, 0.644, 14.499], [2.535, 3.349, 7.059], [4.111, 5.93, 5.756], [8.674, 3.417, 10.241], [6.579, 3.515, 7.536], [7.402, 4.468, 17.07], [0.473, 1.454, 9.722], [1.295, 10.32, 14.872], [10.561, 9.66, 11.85], [8.501, 8.545, 9.751], [4.159, 5.885, 7.38], [8.142, 3.76, 7.258], [2.794, 3.078, 8.628], [9.44, 6.414, 14.436], [1.021, 4.399, 10.586], [6.786, 9.883, 15.494], [8.94, 2.442, 6.658], [2.239, 0.499, 5.943], [9.228, 8.556, 6.6], [8.087, 7.658, 5.831], [5.133, 6.892, 8.223], [8.111, 5.044, 6.233], [3.501, 2.99, 5.795], [4.367, 2.756, 8.828], [4.866, 2.257, 6.285], [10.403, 2.972, 10.312], [2.849, 6.98, 5.437], [8.384, 4.415, 11.412], [3.508, 9.333, 8.118], [3.264, 0.193, 7.224], [6.653, 6.576, 7.775], [2.259, 8.384, 7.655], [7.803, 7.224, 10.281], [9.892, 7.248, 15.739], [1.685, 4.154, 12.015], [4.298, 10.164, 10.983], [0.204, 7.961, 6.143], [2.168, 4.306, 9.449], [7.851, 2.027, 10.324], [3.224, 6.631, 11.954], [4.788, 8.748, 11.565], [9.744, 10.371, 13.103], [8.663, 4.085, 8.769], [6.875, 0.795, 9.89], [3.52, 9.812, 9.614], [6.124, 8.522, 14.803], [4.678, 7.132, 11.402], [1.921, 1.798, 9.151], [10.537, 6.1, 13.291], [9.102, 10.183, 6.348], [2.8, 1.732, 5.012], [9.939, 0.973, 8.577], [0.47, 7.596, 22.344], [7.39, 7.06, 17.228], [9.468, 2.415, 18.361], [7.47, 2.348, 22.346], [4.028, 1.447, 17.804], [2.223, 3.641, 22.718], [3.97, 0.873, 20.956], [3.232, 9.509, 16.912], [0.469, 8.847, 20.76], [3.97, 2.347, 22.344], [2.063, 5.7, 13.2], [0.494, 8.786, 18.688], [5.753, 6.556, 12.443], [5.701, 5.981, 17.354], [9.22, 1.202, 22.77], [3.97, 6.124, 20.958], [7.471, 6.123, 20.958], [9.219, 8.891, 22.718], [9.221, 5.01, 21.245], [2.073, 7.206, 14.815], [0.471, 6.125, 20.954], [2.219, 1.2, 22.768], [2.27, 0.774, 17.034], [5.862, 10.01, 19.053], [2.895, 2.015, 15.543], [0.551, 3.804, 18.66], [3.97, 7.597, 22.345], [5.72, 1.201, 22.77], [2.271, 9.948, 19.179], [2.019, 7.457, 18.244], [0.47, 0.874, 20.957], [3.942, 4.509, 17.033], [4.719, 1.993, 13.534], [5.721, 6.451, 22.77], [2.952, 1.008, 13.656], [7.469, 8.846, 20.761], [0.469, 3.598, 20.764], [3.57, 9.536, 14.264], [7.46, 8.574, 18.605], [9.162, 0.758, 17.249], [7.472, 7.596, 22.345], [2.324, 4.684, 19.212], [1.83, 2.366, 18.214], [5.716, 3.641, 22.718], [9.217, 3.643, 22.72], [0.589, 5.12, 17.121], [7.47, 0.874, 20.958], [5.753, 2.32, 19.143], [9.223, 6.45, 22.77], [5.72, -0.24, 21.245], [5.511, 10.182, 16.458], [0.465, -0.235, 17.35], [3.97, 3.597, 20.76], [3.924, 3.294, 18.728], [7.497, 3.239, 18.674], [2.219, -0.239, 21.243], [6.132, 5.73, 15.174], [5.72, 5.011, 21.246], [5.72, 8.891, 22.718], [9.219, -0.238, 21.245], [7.47, 3.596, 20.762], [5.668, 4.79, 19.047], [3.736, 8.5, 18.607], [2.218, 8.891, 22.716], [9.056, 10.023, 19.061], [9.159, 4.829, 19.066], [3.97, 8.845, 20.761], [0.47, 2.347, 22.346], [9.142, 5.959, 17.203], [2.219, 5.011, 21.246], [2.219, 6.45, 22.77], [1.096, 1.774, 13.392], [9.015, 6.274, 11.5], [7.977, 9.605, 16.578], [6.486, 6.956, 13.932], [4.228, 7.284, 16.617], [5.56, 7.511, 18.786], [4.402, 8.896, 15.693], [8.216, 6.999, 13.52], [0.127, 5.685, 10.462], [1.936, 8.801, 14.145], [7.198, 4.29, 15.231], [2.372, 6.09, 16.482], [9.415, 7.541, 18.543], [3.892, 3.491, 15.513], [5.69, 0.901, 17.956], [9.724, 8.636, 10.904], [8.842, 5.086, 15.2], [2.919, 4.735, 14.721], [7.284, 1.547, 17.431], [5.613, 2.992, 15.629], [7.292, 3.16, 13.886]]}, "run_times": ["melt and quench of 2 cells with the learned potential PET-MAD, 64 runs (164 atoms): 2,439 to 7,395 s each on 4 vCPUs (AMD EPYC, Intel Xeon).", "r²SCAN relaxation, 128 runs (164 atoms): 96 to 941 s each on 16 vCPUs (AMD EPYC, Intel Xeon).", "HSE06 single point, 4 runs (164 atoms): 360 to 808 s each on 16 vCPUs (AMD EPYC, Intel Xeon)."]}